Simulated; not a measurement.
{"formula": "YPtGa6", "space_group": "P4/mmm", "property": "optical response and colour of a metal", "method": {"name": "r²SCAN", "program": "dft", "known_error": "In our tests on 21 metals, its reflectance near 633 nm missed the measured one by 4 percentage points in the median, but by 19 to 28 in copper, TiN and AuAl₂, and in an earlier test by 38 in VN."}, "notes": ["The spectrum is that of independent particles, without local fields or spin–orbit coupling. The free electrons' damping isn't calculated, but taken as 0.1 eV. The transitions between bands are smeared by 0.1 eV, and their lifetimes, which would smooth peaks and dips, are left out.", "A reflectance is a flat surface's at normal incidence, and the colour is that of its mirror reflection in daylight. They and ε are means over polarisations. The film is free-standing and has that mean ε, and the sunlight is AM1.5G. The sphere is far smaller than the wavelength, and a value for a range is a mean over photon energy.", "The lowest plasmon is taken as the first energy at which ε₁ rises through zero with an ε₂ under 2, or under 5 if that zero is sharp. The strongest peak of energy loss can lie far higher. Over 8 eV ε₁ often grazes zero, so the plasmon can be many eV wide, and another zero could have counted. Its energy hasn't been tested against measurement."], "values": {"unscreened_plasma_energy_of_free_electrons_eV": 5.12, "least_unscreened_plasma_energy_over_polarisations_eV": 4.18, "polarisation_of_plasmon_and_onset": "across c", "lowest_plasmon_eV": 14.49, "interband_onset_eV": null, "reflectance_percent": {"450 nm": 59, "550 nm": 61, "633 nm": 60, "650 nm": 60}, "permittivity_at_633_nm": {"ε1": -3.0, "ε2": 26}, "interband_ε2": {"0.5 eV": 76, "0.75 eV": 44, "1 eV": 36, "1.25 eV": 35, "1.5 eV": 32, "2 eV": 26, "3 eV": 18, "5 eV": 7.1}, "plasmonic_quality_−ε1/ε2_at_633_nm": 0.12, "colour_CIELAB": {"L*": 82, "a*": 0, "b*": 1, "C*": 1}, "sunlight_absorbed_by_an_opaque_piece_percent": 35, "daylight_through_a_10_nm_film_percent": 17, "width_of_hyperbolic_range_eV": 0.0, "absorption_of_a_small_sphere_in_water_um2_per_um3": {"400 to 700 nm": 12, "700 to 1350 nm": 4.3}, "mean_interband_ε2_from_800_to_2500_nm": 41}, "structure": {"cell": {"a": 4.263, "c": 8.088}, "sites": [["Y", "1a", 0, 0, 0], ["Pt", "1b", 0, 0, 0.5], ["Ga", "2h", 0.5, 0.5, 0.1471], ["Ga", "4i", 0, 0.5, 0.3259]], "relaxed_in": "r²SCAN", "starting_structure": "a calculated one from the Alexandria database"}, "ground_state": {"method": "r²SCAN", "program": "dft", "energy_above_hull_meV_per_atom": 15, "magnetic_order": "none"}, "notes_on_the_results": {"notes": ["The free electrons' plasma energy is 5.12 eV (5.5 across c and 4.2 along c). The plasmon is given for light polarised across c, where the crystal conducts best. With the transitions between bands, the lowest plasmon lies at 14.49 eV, where that polarisation's ε₁ rises through zero and ε₂, with the free electrons' part, is 0.39.", "For light polarised across c, the ε₂ of the transitions between bands is already over 1 at 0.3 eV, the lowest energy that is looked at, so no onset is given. A clear window, in which it stays under 1 just above the plasmon, is looked for only where the plasmon lies under 5 eV.", "At 633 nm, depending on the polarisation, it reflects 59% across c and 62% along c, a contrast of 4 points by the unrounded values.", "The absorption of a small sphere of it in water has no strong, clear peak between 0.5 and 5 eV, but rises to 72 μm² per μm³ by 5 eV. The sphere's plasmon needs ε₁ near −3.5 and a small ε₂.", "From 1.01 eV to 1.42 eV, ε₁ is negative for one polarisation and positive for another. But to count as hyperbolic it has to be larger in size than ε₂ in both, and no such range is 0.05 eV wide. Within that stretch it comes nearest at 1.16 eV, where ε is −16 + 38i across c and 8.1 + 36i along c."]}, "run_times": {"this_property": ["r²SCAN single point with independent-particle optics (8 atoms, 392 k-points, 196-point k-mesh for the optics, 108 bands, k·p interpolation between the k-points): 64 s on 4 vCPUs (AMD EPYC)."]}}